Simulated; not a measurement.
{"series": "Ag adatoms at steps of Re", "what_changes": "the step", "about": "These values are gathered from the members' own records, and the series may have further members that aren't given here. A pair of members is compared in the methods that have both. The methods disagree on it if two put it in opposite orders, each by more than any stated margin, and it's otherwise too close to tell if one is within that margin. Signs are counted likewise. A percentage is null where the mean size is within the margin. Agreement between methods doesn't show that they're right.", "quantities": [{"quantity": "barrier for hopping along the step's foot, in eV", "methods_and_checks": ["Plane-wave PAW in the DFT code. Sites and paths were searched on a learned potential that was corrected to each member's first method, and were converged in every semilocal one, while any hybrid's values are single points. The steps lie only four to six rows apart, and wider terraces weren't tried. That, the slab's thinness and its k-mesh can each move a small value by a large part of itself. A barrier for hopping is the highest saddle on the lowest route that was found from the adatom's lowest site to a copy of it, less that site's energy. Against 5 measured barriers along steps, r²SCAN+rVV10's median error is 35% (0.27 eV), and against 10 measured Ehrlich–Schwoebel barriers it is 0.15 eV (120% of their mean size), with 0.68 eV the worst. PBEsol's are 39% and 136%, and RPBE's 30% and 98%. Always guessing the median measured value would err by 18% and 0.05 eV (44%), so both miss our marks. It was noticed afterwards that one measured descent probably counts from a trap at the step's brink. Counted so, r²SCAN+rVV10's median error falls to 0.10 eV (85%), which still misses. Real steps have kinks, at which descent can be easier."], "members": [{"member": "a B step (with a triangular microfacet) of Re(0001)", "r²SCAN+rVV10": 0.38, "PBEsol": 0.409, "RPBE": 0.327}, {"member": "an A step (with a square microfacet) of Re(0001)", "r²SCAN+rVV10": 0.354, "PBEsol": 0.391, "RPBE": 0.276}], "agreement": {"margin": 0.02, "all methods": {"on_each_member's_sign": {"agree": 2, "disagree": 0}, "on_each_pair's_order": {"agree": 0, "disagree": 0, "too_close_to_tell": 1}}, "PBEsol against r²SCAN+rVV10": {"on_each_member's_sign": {"agree": 2, "disagree": 0}, "on_each_pair's_order": {"agree": 0, "disagree": 0, "too_close_to_tell": 1}, "mean_difference": 0.033, "mean_absolute_difference_as_percent_of_the_mean_size": 9.0, "mean_absolute_difference_in_changes_between_members_as_percent_of_their_mean_size": 30.8}, "RPBE against r²SCAN+rVV10": {"on_each_member's_sign": {"agree": 2, "disagree": 0}, "on_each_pair's_order": {"agree": 1, "disagree": 0}, "mean_difference": -0.0655, "mean_absolute_difference_as_percent_of_the_mean_size": 17.8, "mean_absolute_difference_in_changes_between_members_as_percent_of_their_mean_size": 96.2}}}, {"quantity": "Ehrlich–Schwoebel barrier, by a hop, in eV", "methods_and_checks": ["Plane-wave PAW in the DFT code. Sites and paths were searched on a learned potential that was corrected to each member's first method, and were converged in every semilocal one, while any hybrid's values are single points. The steps lie only four to six rows apart, and wider terraces weren't tried. That, the slab's thinness and its k-mesh can each move a small value by a large part of itself. An Ehrlich–Schwoebel barrier is the descent's saddle less that of the terrace's hop. Against 5 measured barriers along steps, r²SCAN+rVV10's median error is 35% (0.27 eV), and against 10 measured Ehrlich–Schwoebel barriers it is 0.15 eV (120% of their mean size), with 0.68 eV the worst. PBEsol's are 39% and 136%, and RPBE's 30% and 98%. Always guessing the median measured value would err by 18% and 0.05 eV (44%), so both miss our marks. It was noticed afterwards that one measured descent probably counts from a trap at the step's brink. Counted so, r²SCAN+rVV10's median error falls to 0.10 eV (85%), which still misses. Real steps have kinks, at which descent can be easier."], "members": [{"member": "a B step (with a triangular microfacet) of Re(0001)", "r²SCAN+rVV10": 0.275, "PBEsol": 0.268, "RPBE": 0.196}, {"member": "an A step (with a square microfacet) of Re(0001)", "r²SCAN+rVV10": 0.229, "PBEsol": 0.218, "RPBE": 0.11}], "agreement": {"margin": 0.02, "all methods": {"on_each_member's_sign": {"agree": 2, "disagree": 0}, "on_each_pair's_order": {"agree": 1, "disagree": 0}}, "PBEsol against r²SCAN+rVV10": {"on_each_member's_sign": {"agree": 2, "disagree": 0}, "on_each_pair's_order": {"agree": 1, "disagree": 0}, "mean_difference": -0.009, "mean_absolute_difference_as_percent_of_the_mean_size": 3.6, "mean_absolute_difference_in_changes_between_members_as_percent_of_their_mean_size": 8.7}, "RPBE against r²SCAN+rVV10": {"on_each_member's_sign": {"agree": 2, "disagree": 0}, "on_each_pair's_order": {"agree": 1, "disagree": 0}, "mean_difference": -0.099, "mean_absolute_difference_as_percent_of_the_mean_size": 39.3, "mean_absolute_difference_in_changes_between_members_as_percent_of_their_mean_size": 87.0}}}, {"quantity": "energy at the step's foot, from the terrace, in eV", "methods_and_checks": ["Plane-wave PAW in the DFT code. Sites and paths were searched on a learned potential that was corrected to each member's first method, and were converged in every semilocal one, while any hybrid's values are single points. The steps lie only four to six rows apart, and wider terraces weren't tried. That, the slab's thinness and its k-mesh can each move a small value by a large part of itself. It is negative where the step's foot binds the adatom more strongly than the terrace does. It wasn't checked against measurements."], "members": [{"member": "a B step (with a triangular microfacet) of Re(0001)", "r²SCAN+rVV10": -0.378, "PBEsol": -0.41, "RPBE": -0.208}, {"member": "an A step (with a square microfacet) of Re(0001)", "r²SCAN+rVV10": -0.558, "PBEsol": -0.593, "RPBE": -0.372}], "agreement": {"margin": 0.02, "all methods": {"on_each_member's_sign": {"agree": 2, "disagree": 0}, "on_each_pair's_order": {"agree": 1, "disagree": 0}}, "PBEsol against r²SCAN+rVV10": {"on_each_member's_sign": {"agree": 2, "disagree": 0}, "on_each_pair's_order": {"agree": 1, "disagree": 0}, "mean_difference": -0.0335, "mean_absolute_difference_as_percent_of_the_mean_size": 7.2, "mean_absolute_difference_in_changes_between_members_as_percent_of_their_mean_size": 1.7}, "RPBE against r²SCAN+rVV10": {"on_each_member's_sign": {"agree": 2, "disagree": 0}, "on_each_pair's_order": {"agree": 1, "disagree": 0}, "mean_difference": 0.178, "mean_absolute_difference_as_percent_of_the_mean_size": 38.0, "mean_absolute_difference_in_changes_between_members_as_percent_of_their_mean_size": 8.9}}}, {"quantity": "adsorption energy at the step's foot, in eV", "methods_and_checks": ["Plane-wave PAW in the DFT code. Sites and paths were searched on a learned potential that was corrected to each member's first method, and were converged in every semilocal one, while any hybrid's values are single points. The steps lie only four to six rows apart, and wider terraces weren't tried. That, the slab's thinness and its k-mesh can each move a small value by a large part of itself. An adsorption energy is from the clean slab and the free atom, and is negative where the atom binds. Against 26 measured adsorption energies of metal atoms, nearly all on metals, r²SCAN+rVV10's median error is 26% (0.53 eV; always guessing the measured median gives 15%), and it binds too strongly in 21. That misses our mark of 10%."], "members": [{"member": "a B step (with a triangular microfacet) of Re(0001)", "r²SCAN+rVV10": -3.36, "PBEsol": -3.347, "RPBE": -2.355}, {"member": "an A step (with a square microfacet) of Re(0001)", "r²SCAN+rVV10": -3.544, "PBEsol": -3.538, "RPBE": -2.526}], "agreement": {"margin": 0.02, "all methods": {"on_each_member's_sign": {"agree": 2, "disagree": 0}, "on_each_pair's_order": {"agree": 1, "disagree": 0}}, "PBEsol against r²SCAN+rVV10": {"on_each_member's_sign": {"agree": 2, "disagree": 0}, "on_each_pair's_order": {"agree": 1, "disagree": 0}, "mean_difference": 0.0095, "mean_absolute_difference_as_percent_of_the_mean_size": 0.3, "mean_absolute_difference_in_changes_between_members_as_percent_of_their_mean_size": 3.8}, "RPBE against r²SCAN+rVV10": {"on_each_member's_sign": {"agree": 2, "disagree": 0}, "on_each_pair's_order": {"agree": 1, "disagree": 0}, "mean_difference": 1.01, "mean_absolute_difference_as_percent_of_the_mean_size": 29.3, "mean_absolute_difference_in_changes_between_members_as_percent_of_their_mean_size": 7.1}}}]}